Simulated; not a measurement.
{"step": "CH2CHCH2O* + O* → CH2CHCHO* + OH*", "face": "Rh(111)", "about": "Part of a network of reactions for the thermal atomic layer deposition of Rh on itself. The slab was cut from the crystal at rev-vdW-DF2's lattice (a = 3.811 Å), and is 6.6 Å thick, with its lowest 50% of atoms held. In rev-vdW-DF2's tests of this slab with Cl, CO and an adatom, a finer k-mesh than the energies' moved an energy of adsorption by up to 0.01 eV (0.6%), a wider cell (where the site was the same) by 0.04 eV (2.1%), and more held layers by 0.06 eV (3.0%), where the percentages are of those energies' mean size. The clean slab has no moment in rev-vdW-DF2, but r²SCAN+rVV10 has a magnetic state that is 3 meV an atom lower, which isn't used.", "method": "Plane-wave PAW DFT in our DFT code. rev-vdW-DF2 made the structures and vibrations, from starts that learned potentials proposed, and r²SCAN+rVV10, optB88-vdW and RPBE are single points on those structures. optB88-vdW is close kin to rev-vdW-DF2, so their agreement shows little, and RPBE has no dispersion, so it binds large fragments too weakly. A star marks what is adsorbed. Each fragment is alone in its cell on a clean face, where a film that grows is crowded and rough. Energies are electronic, with no zero-point energy unless they say so. The slab is Rh64, with its lowest 32 atoms held, in a cell of 1.01 nm² by 22.5 Å, with a dipole correction. Its k-mesh is 2×2 shifted for structures and 3×3 shifted for energies, which are extrapolated from a Gaussian smearing of 0.2 eV. Each energy had a search for lower electronic states. rev-vdW-DF2's also tested for a magnet, and the other methods have spin only where it found one. Wavenumbers are with the slab held still, so by the reduced mass the stretch of a bond to one of its atoms is too low, by up to about half where that atom is much the lighter. Reactants and products are each at their lowest found, and apart, from runs that aren't among those timed here. Atoms count as bonded within 1.22 times the sum of their covalent radii plus 0.1 Å, and hollows of different stacking aren't told apart.", "search": "The learned potential PET-MAD began 18 scans and 40 guesses with the bonds half made, and refined the lowest, which it also tried at 24 other places. Another learned potential climbed from 32 copies of the lowest tops. DFT tried 3 of the lowest paths, and a lower one may exist. Moves between sites and conformers are taken to be faster than the step. One calculator jumped between all these structures, which is the likely cause of any warning on its trajectory's energy.", "known_errors": ["Against 15 barriers of small molecules on Ru, Rh, Ir and NiAl, derived from measurements (three are those of functionals that match molecular beams, one of them RPBE), the mean absolute error was 0.41 eV (46% of the mean size) in rev-vdW-DF2, 0.50 (55%) in r²SCAN+rVV10, 0.35 (39%) in optB88-vdW and 0.16 (18%) in RPBE. On average rev-vdW-DF2 put the 7 from the gas 0.56 eV (77%) too low, the 5 splittings on the surface 0.29 eV (31%) too low and the 3 recombinations 0.28 eV (22%) too high. In rev-vdW-DF2, 29 differences between them of over 0.2 eV (0.87 on average) were 58% off, and 86% had the right sign. So rev-vdW-DF2 missed our pass mark (0.2 eV and 25%, with differences under 50% off and 85% right in sign). RPBE met it. Trends between faces are barely tested. No measured case had a halogen, a precursor or a large ligand, or was on Mo or a silicide.", "A random 162 steps were searched again on PET-MAD alone, about three times as hard and from another seed. In rev-vdW-DF2 its top was over 0.1 eV lower (about 14% of a typical barrier) in 24, and that much higher in 11. Only 10 of the lower ones were converged saddles that lead to the products, and those were at most 0.5 eV lower.", "As a test of the program alone, VASP made r²SCAN+rVV10 single points on the same structures for 1099 steps of smaller fragments without spin. Its barriers differed from our DFT code's by a mean 0.004 eV (0.6% of their mean size), and by at most 0.03."], "outcome": "The top is a saddle that was converged on DFT's forces, with a negative curvature along its mode. DFT relaxations from its two sides gave the structures before and after it. Those could stop at 0.05 eV/Å, so either may be a shelf and no true minimum.", "top_above_the_reactants_eV": {"rev-vdW-DF2": 1.16, "r²SCAN+rVV10": 1.22, "optB88-vdW": 1.26, "RPBE": 1.24, "range": "0.10 eV, 8% of their mean size (0.10 eV without RPBE)"}, "reaction_energy_eV": {"rev-vdW-DF2": -0.4, "r²SCAN+rVV10": -0.48, "optB88-vdW": -0.34, "RPBE": -0.26, "range": "0.22 eV, 59% of their mean size (0.14 eV without RPBE)", "signs": "agree"}, "rates": {"about": "By transition-state theory, at kT/h over the highest in free energy of the top and the two sides, with no tunnelling, diffusion or count of equivalent paths. Where two fragments meet, a constant is per site, and is to be multiplied by both coverages. The adsorbate's atoms vibrate harmonically on a rigid slab, with imaginary modes and those under 50 cm⁻¹ raised to that, which understates the entropy of what is loosely bound.", "°C": [200, 300, 400], "forward": {"rev-vdW-DF2_zero_point_change_to_the_top_eV": -0.19, "rev-vdW-DF2_prefactor_over_the_top_at_300_°C_per_s": "6.1e+12", "log10_rate_constant_per_s": {"rev-vdW-DF2": [2.4, 4.3, 5.6], "r²SCAN+rVV10": [1.8, 3.8, 5.2], "optB88-vdW": [1.3, 3.4, 4.9], "RPBE": [1.6, 3.6, 5.0], "range": [1.1, 0.9, 0.7], "range_without_RPBE": [1.1, 0.9, 0.7]}}, "backward": {"rev-vdW-DF2_zero_point_change_to_the_top_eV": -0.14, "rev-vdW-DF2_prefactor_over_the_top_at_300_°C_per_s": "5.7e+12", "log10_rate_constant_per_s": {"rev-vdW-DF2": [-2.4, 0.3, 2.2], "r²SCAN+rVV10": [-3.8, -0.9, 1.1], "optB88-vdW": [-2.9, -0.1, 1.8], "RPBE": [-1.8, 0.8, 2.6], "range": [2.0, 1.7, 1.5], "range_without_RPBE": [1.4, 1.2, 1.1]}}}, "in_rev-vdW-DF2": {"apart": {"CH2CHCH2O*": "C to 1 Rh (×2); O to 2 Rh", "O*": "O to 3 Rh", "CH2CHCHO*": "C to 1 Rh (×3); O to 2 Rh", "OH*": "O to 3 Rh"}, "along_the_path": {"before": {"eV_against_the_top_on_the_structures_mesh": -0.93, "parting_C6–H8_Å": 1.11, "forming_H8–O10_Å": 2.56, "bonded": "C to 1 Rh (×2); O to 1 Rh; O to 3 Rh"}, "top": {"eV_against_the_top_on_the_structures_mesh": 0.0, "parting_C6–H8_Å": 1.49, "forming_H8–O10_Å": 1.41, "bonded": "C to 1 Rh (×3); H to 1 Rh; O to 1 Rh; O to 3 Rh"}, "after": {"eV_against_the_top_on_the_structures_mesh": -1.24, "parting_C6–H8_Å": 2.63, "forming_H8–O10_Å": 0.98, "bonded": "C to 1 Rh (×3); O to 1 Rh; O to 2 Rh"}}, "at_the_top": {"bonds_to_the_slab_Å": {"C1–Rh(s)": [2.17], "C4–Rh(s)": [2.16], "C6–Rh(s)": [2.38], "H8–Rh(s)": [1.74], "O9–Rh(s)": [2.04], "O10–Rh(s)": [2.02, 2.04, 2.21]}, "own_bonds_Å": {"C1–C4": 1.42, "C4–C6": 1.49, "C6–O9": 1.34}, "bader_charge_e": -0.97, "bader_charges_e": {"C1": -0.1, "C4": -0.08, "C6": 0.52, "O9": -0.98, "O10": -0.81}, "work_function_eV": {"clean": 5.43, "with_it": 4.88}, "d_band_centre_of_the_bonded_atoms_when_clean_eV": -1.77, "largest_move_of_a_slab_atom_Å": 0.17, "wavenumbers_cm-1": "1375i 94 117 171 245 277 315 326 356 415 440 527 624 741 818 820 869 918 946 1014 1150 1182 1266 1338 1421 1541 2777 2991 3018 3086", "structure_Å": "C1 0.00 0.00 2.21; H2 0.88 -0.62 2.39; H3 -0.95 -0.42 2.55; C4 0.16 1.41 2.20; H5 -0.67 2.05 2.52; C6 1.51 2.04 2.26; H7 1.63 2.68 3.17; H8 1.48 3.45 1.77; O9 2.58 1.27 2.05; O10 1.32 4.80 1.40; Rh(s) -0.10 0.71 0.17; Rh(s) 1.31 3.02 0.09; Rh(s) 2.69 0.75 0.07; Rh(s) -0.08 5.44 0.08; Rh(s) 2.69 5.45 0.06"}}, "run_times": ["a search for a fragment's poses with the learned potential PET-MAD (73 atoms): 207 s on 16 vCPUs (AMD EPYC).", "a search for a step's saddles with the learned potential PET-MAD (74 atoms): 1,310 s on 16 vCPUs (AMD EPYC).", "rev-vdW-DF2 search for a saddle and its ends in our DFT code, with the learned potential PET-MAD choosing the steps (74 atoms): 611 s on 16 vCPUs (AMD EPYC).", "rev-vdW-DF2 relaxation of a slab in our DFT code (64 atoms): 27 s on 16 vCPUs (AMD EPYC).", "rev-vdW-DF2 single point on a slab in our DFT code, with a search for lower electronic states, 3 runs (64 to 74 atoms): 21 to 254 s each on 16 vCPUs (AMD EPYC).", "r²SCAN+rVV10 single point on a slab in our DFT code, with a search for lower electronic states, 2 runs (64 to 74 atoms): 103 to 127 s each on 16 vCPUs (AMD EPYC).", "optB88-vdW single point on a slab in our DFT code, with a search for lower electronic states, 2 runs (64 to 74 atoms): 43 to 46 s each on 16 vCPUs (AMD EPYC).", "RPBE single point on a slab in our DFT code, with a search for lower electronic states, 2 runs (64 to 74 atoms): 26 to 47 s each on 16 vCPUs (AMD EPYC).", "searches for saddles and their ends with a learned potential, and not DFT (74 atoms): 16 s on one shared H100.", "rev-vdW-DF2 force constants of an adsorbate by finite differences in our DFT code, 2 runs (74 atoms): 307 to 346 s each on 16 vCPUs (AMD EPYC)."]}